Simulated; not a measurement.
{"fragment": "SiOH", "formula": "SiHO", "face": "tetragonal MoSi₂(110)", "about": "Part of a network of reactions for the thermal atomic layer deposition of MoSi2 on itself. The slab was cut from the crystal at rev-vdW-DF2's lattice (a = 3.215, c = 7.867 Å), and is 6.8 Å thick, with its lowest 50% of atoms held and Mo and Si outermost. In rev-vdW-DF2 its surface energy is 8% above that of the lowest face that was tried, (112), at chemical potentials midway between those of the film's equilibria with its two neighbouring solids. In rev-vdW-DF2's tests of this slab with Cl, CO and an adatom, a finer k-mesh than the energies' moved an energy of adsorption by up to 0.005 eV (0.2%), a wider cell (where the site was the same) by 0.007 eV (0.3%), and more held layers by 0.04 eV (2.1%), where the percentages are of those energies' mean size. The film is taken to be this form of the crystal, though it may grow in another, or be amorphous.", "method": "Plane-wave PAW DFT. rev-vdW-DF2 made the structures and vibrations, from starts that learned potentials proposed, and r²SCAN+rVV10, optB88-vdW and RPBE are single points on those structures. optB88-vdW is close kin to rev-vdW-DF2, so their agreement shows little, and RPBE has no dispersion, so it binds large fragments too weakly. A star marks what is adsorbed. Each fragment is alone in its cell on a clean face, where a film that grows is crowded and rough. Energies are electronic, with no zero-point energy unless they say so. The slab is Mo28Si56, with its lowest 42 atoms held, in a cell of 1.25 nm² by 22.5 Å, with a dipole correction. Its k-mesh is 2×2 shifted for structures and 3×3 for energies, which are extrapolated from a Gaussian smearing of 0.2 eV. Each energy had a search for lower electronic states. rev-vdW-DF2's also tested for a magnet, and the other methods have spin only where it found one. Free molecules and solids were relaxed in rev-vdW-DF2 too, in cells and meshes of their own, and each method has one cutoff for them and the slab. Atoms count as bonded within 1.22 times the sum of their covalent radii plus 0.1 Å, and hollows of different stacking aren't told apart. Wavenumbers are with the slab held still, so by the reduced mass the stretch of a bond to one of its atoms is too low, by up to about half where that atom is much the lighter.", "search": "The learned potential PET-MAD relaxed 40 starts, which were made by docking it at random sites. It then tried 16 changes to the lowest. Another learned potential relaxed 96 more starts. DFT relaxed 3 of the proposed structures.", "known_errors": ["Against 9 binding energies of H, O and small molecules on Ru, Rh and Ir, derived from measurements, the mean absolute error was 0.33 eV (29% of the mean size) in rev-vdW-DF2, 0.49 (43%) in r²SCAN+rVV10, 0.33 (29%) in optB88-vdW and 0.29 (25%) in RPBE. In rev-vdW-DF2, all of them were too strong. RPBE's error is mostly that of NH₃ and two alkanes, which it binds too weakly or not at all. In rev-vdW-DF2, 7 differences between them of over 0.2 eV (0.61 on average) were 25% off, and 100% had the right sign. So rev-vdW-DF2 missed our pass mark (0.2 eV and 25%, with differences under 50% off and 85% right in sign). Trends between faces are barely tested. No measured case had a halogen, a precursor or a large ligand, or was on Mo or a compound.", "A random 75 early fragments were searched again, about three times as hard and from another seed. In rev-vdW-DF2 that found a state over 0.1 eV lower (3% of a mean formation energy) in 6 of them, by at most 0.8 eV. The larger ones among them had had about 50 to 65 starts on PET-MAD, where later ones have 112."], "first_starts_that_became_something_else_on_PET-MAD": {"OH* + Si*": 5}, "formation_energy_eV": {"reaction": "H2O(g) + SiH4(g) → SiOH* + 2.5 H2(g)", "rev-vdW-DF2": -1.37, "r²SCAN+rVV10": -1.41, "optB88-vdW": -1.31, "RPBE": -0.88, "range": "0.53 eV, 43% of their mean size (0.10 eV without RPBE)", "signs": "agree"}, "in_rev-vdW-DF2": {"bonded": "Si to 2 Mo and 2 Si", "bonds_to_the_slab_Å": {"Si3–Si(s)": [2.27, 2.27], "Si3–Mo(s)": [2.76, 2.91]}, "own_bonds_Å": {"O1–H2": 0.97, "O1–Si3": 1.66}, "bader_charge_e": -0.22, "bader_charges_e": {"O1": -1.38, "H2": 0.57, "Si3": 0.59}, "work_function_eV": {"clean": 4.45, "with_it": 4.45}, "d_band_centre_of_the_bonded_atoms_when_clean_eV": -0.11, "largest_move_of_a_slab_atom_Å": 0.23, "wavenumbers_cm-1": "79 97 123 216 279 340 767 873 3698", "poses_and_their_eV_above_it_on_the_structures_mesh": [["Si to 2 Mo and 2 Si", 0.0], ["Si to 2 Mo and 2 Si", 0.18]], "structure_Å": "O1 0.00 0.00 3.33; H2 0.17 0.86 3.76; Si3 -0.01 -0.01 1.67; Si(s) 1.49 -0.18 -0.02; Si(s) -1.45 0.39 -0.02; Mo(s) -0.42 -2.15 -0.03; Mo(s) 0.44 2.30 -0.04"}, "run_times": ["a search for a fragment's poses with the learned potential PET-MAD (87 atoms): 167 s on 16 vCPUs (AMD EPYC).", "relaxations with a learned potential, and not DFT (87 atoms): 16 s on one shared H100.", "rev-vdW-DF2 relaxation of a slab, 4 runs (84 to 87 atoms): 23 to 227 s each on 16 vCPUs (AMD EPYC, Intel Xeon).", "rev-vdW-DF2 single point on a slab, with a search for lower electronic states, 3 runs (84 to 87 atoms): 35 to 324 s each on 16 vCPUs (AMD EPYC, Intel Xeon).", "r²SCAN+rVV10 single point on a slab, with a search for lower electronic states, 2 runs (84 to 87 atoms): 132 to 251 s each on 16 vCPUs (AMD EPYC, Intel Xeon).", "optB88-vdW single point on a slab, with a search for lower electronic states, 2 runs (84 to 87 atoms): 63 to 136 s each on 16 vCPUs (Intel Xeon).", "RPBE single point on a slab, with a search for lower electronic states, 2 runs (84 to 87 atoms): 101 to 568 s each on 16 vCPUs (Intel Xeon).", "rev-vdW-DF2 force constants of an adsorbate by finite differences in the DFT code (87 atoms): 744 s on 16 vCPUs (Intel Xeon)."]}